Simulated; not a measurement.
{"formula": "Al2Te2O7", "space_group": "C2/c", "property": "orbital make-up of the electronic states", "method": {"name": "r²SCAN, with Löwdin's projections of the states", "program": "our DFT code", "known_error": "In our tests on 61 crystals, our DFT code and VASP agreed within 0.05 eV on a centre and 1 point on a share nine times in ten, but another choice of orbitals often changes a share by 10 to 60% of itself, and typically moves a centre by 0.1 eV, or by 0.3 for an early metal's d and 0.7 for a metal's p."}, "notes": ["Our DFT code projects the states on free atoms' orbitals, made orthogonal by Löwdin's method, and our own script averages over energy, so counts and shares are approximate.", "A shell's centre is the mean energy of the middle 80% of its filled states, over all its element's atoms, and its marks are the means around their 10% and 90% points. Its count includes its share of the bonds, so a formally empty shell has one too.", "What a shell has below the lowest energy that is counted, as in the 2s bands of N, O and F, is left out, so its count can be short.", "Energies are from the valence-band top, and states are counted down to −12 eV, or −17 for Te 5s. A shell may have gaps between its marks, so its centre is a mean and needn't be a level. Weight in a distant band can pull a mark far out, and the centre too.", "The shares of the highest filled and the lowest empty state are means over any states that are degenerate with them. Those within 0.3 eV can differ, since a flatter band nearby can outweigh that state.", "The rest of the states lies in shells that aren't named, such as most elements' outer s, or in no orbital, as between the atoms.", "These states are calculated without spin–orbit coupling, which would split Te 5p.", "The remaining notes are on the crystal's structure and ground state.", "The gap in r²SCAN is typically 20 to 30% too narrow, by our tests."], "values": {"filled_shells": {"Al 3p": {"electrons_per_atom": 0.7, "centre_eV": -4.24, "lower_mark_eV": -6.9, "upper_mark_eV": -2.0}, "Te 5s": {"electrons_per_atom": 1.4, "centre_eV": -8.37, "lower_mark_eV": -11.2, "upper_mark_eV": -0.8}, "Te 5p": {"electrons_per_atom": 1.9, "centre_eV": -4.79, "lower_mark_eV": -6.8, "upper_mark_eV": -1.2}, "O 2p": {"electrons_per_atom": 5.1, "centre_eV": -3.17, "lower_mark_eV": -6.8, "upper_mark_eV": -1.0}}, "shares_within_0.3_eV_of_the_valence_band_top_percent": {"O 2p": 72, "Te 5s": 12, "Te 5p": 11, "Al 3p": 1, "the rest": 3}, "shares_within_0.3_eV_of_the_conduction_band_bottom_percent": {"Te 5p": 59, "O 2p": 19, "Al 3p": 4, "the rest": 18}, "shares_of_the_highest_filled_state_percent": {"O 2p": 72, "Te 5s": 12, "Te 5p": 11, "Al 3p": 2, "the rest": 3}, "shares_of_the_lowest_empty_state_percent": {"Te 5p": 58, "O 2p": 19, "Al 3p": 4, "the rest": 18}}, "structure": {"cell": {"a": 7.378, "b": 7.46, "c": 11.446, "beta": 96.55}, "sites": [["Al", "8f", 0.0634, 0.1721, 0.488], ["Te", "8f", 0.2194, 0.4824, 0.1914], ["O", "4e", 0, 0.5909, 0.25], ["O", "8f", 0.0673, 0.048, 0.915], ["O", "8f", 0.0819, 0.3181, 0.0986], ["O", "8f", 0.2166, 0.3052, 0.5928]], "relaxed_in": "r²SCAN", "starting_structure": "a calculated one from the Alexandria database"}, "ground_state": {"method": "r²SCAN", "program": "our DFT code", "energy_above_hull_meV_per_atom": 93, "magnetic_order": "none"}, "run_times": {"this_property": ["Our DFT code, r²SCAN single point with density of states (22 atoms, 75 k-points, 605-point k-mesh for the density of states): 34 s on 16 vCPUs (AMD EPYC)."]}}